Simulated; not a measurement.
{"formula": "RbCo(SO4)2", "space_group": "C2/m", "property": "band gap", "method": {"name": "HSE06, without phonons or spin–orbit coupling", "program": "dft", "known_error": "In our tests on 44 magnetic insulators of 3d metals, HSE06 missed the measured gap, mostly an edge of absorption, by 0.7 eV on average, and was usually too wide."}, "notes": ["Whether the gap is direct is judged in the zone of the magnetic cell, which is twice as large as the crystal's primitive cell and folds its bands.", "The remaining notes are on the crystal's structure and ground state.", "r²SCAN+U can choose the wrong magnetic order, or give one to a crystal that really has none."], "caution": "The crystal's structure or ground state is in some doubt; see the notes after the results.", "structure": {"cell": {"a": 8.114, "b": 5.189, "c": 8.15, "beta": 96.29}, "sites": [["Rb", "2a", 0, 0, 0], ["Co", "2c", 0, 0, 0.5], ["S", "4i", 0.3757, 0, 0.6882], ["O", "4i", 0.2435, 0, 0.5487], ["O", "4i", 0.3172, 0, 0.8499], ["O", "8j", 0.0176, 0.2677, 0.3274]], "relaxed_in": "r²SCAN+U (U = 2.3 eV on Co)", "starting_structure": "a calculated one from the Alexandria database"}, "values": {"band_gap_eV": 2.49, "gap_type": "indirect", "least_direct_gap_eV": 2.52, "sizes_of_the_largest_moments_within_atomic_spheres_μB": {"Co": 3.16}}, "ground_state": {"method": "r²SCAN+U", "program": "dft", "energy_above_hull_meV_per_atom": 0, "band_gap_eV": 1.23, "magnetic_order": "antiferromagnetic", "kind_of_order_is_decided_in_this_method": false}, "notes_on_the_results": {"notes": ["The remaining notes are on the crystal's structure and ground state.", "In its magnetic order, a distortion shifts atoms by up to 0.01 Å, which is averaged out in the structure that is given."]}, "run_times": {"this_property": ["HSE06 single point with band energies (24 atoms, 30 k-points, bands at 7 k-points, spin-polarised): 2.6 min on 16 vCPUs (Intel Xeon)."]}}